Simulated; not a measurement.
{"formula": "Li2WO3(TeO3)", "space_group": "P2_1/c", "property": "relaxed structure and ground state", "method": {"name": "optB88-vdW", "program": "VASP 6.6.1", "in_general": "The crystal is relaxed with density functional theory in VASP, a plane-wave PAW code, using optB88-vdW, a nonlocal van der Waals functional, with spin. DFT starts from a learned potential's guess (PET-MAD or PET-OMat) where that lies near the starting structure, and from the starting structure too where the guess goes far. A few collinear magnetic orders are tried wherever a moment survives, and the relaxation keeps the starting symmetry unless such an order lowers it. All this is at 0 K, for perfectly ordered crystals, without zero-point energy, spin–orbit coupling or a Hubbard U. VASP gives the energies, forces and stresses, and our own optimiser moves the atoms and the cell, with the stress corrected for the finite cutoff."}, "values": {"volume_Å3_per_atom": 12.26, "density_g_per_cm3": 5.7, "formation_energy_eV_per_atom": -2.087, "band_gap_eV": 3.45, "least_direct_gap_eV": 3.49, "magnetic_order": "none"}, "structure": {"cell": {"a": 5.397, "b": 13.041, "c": 8.528, "beta": 125.18}, "sites": [["Li", "4e", 0.0433, 0.0679, 0.2383], ["Li", "4e", 0.2655, 0.1479, 0.0231], ["W", "4e", 0.4763, 0.0926, 0.7569], ["Te", "4e", 0.1836, 0.7036, 0.9336], ["O", "4e", 0.1465, 0.0554, 0.7518], ["O", "4e", 0.1858, 0.6925, 0.7033], ["O", "4e", 0.2269, 0.2482, 0.6939], ["O", "4e", 0.3062, 0.0226, 0.16], ["O", "4e", 0.3247, 0.0949, 0.5077], ["O", "4e", 0.3307, 0.6548, 0.4651]], "relaxed_in": "optB88-vdW", "starting_structure": "a measured one from the Crystallography Open Database", "before_relaxation": {"space_group": "P2_1/c", "cell": {"a": 5.395, "b": 12.944, "c": 8.527, "beta": 124.87}, "sites": [["Li", "4e", 0.043, 0.068, 0.2361], ["Li", "4e", 0.265, 0.146, 0.0212], ["W", "4e", 0.4721, 0.0929, 0.7549], ["Te", "4e", 0.1828, 0.7042, 0.9321], ["O", "4e", 0.1566, 0.0557, 0.7604], ["O", "4e", 0.1961, 0.6929, 0.7114], ["O", "4e", 0.2197, 0.2482, 0.6932], ["O", "4e", 0.3086, 0.0201, 0.1636], ["O", "4e", 0.3123, 0.0929, 0.5081], ["O", "4e", 0.331, 0.6574, 0.4691]]}}, "measured": ["Measured at 293 K: a = 5.395 Å, b = 12.944 Å, c = 8.527 Å and β = 124.87° (Nguyen and Halasyamani, Inorganic Chemistry, 2012; COD 4330276). The relaxed volume is 0.4% larger. In the measured cell, the relaxed fractional coordinates put every atom within 0.08 Å of its measured place."], "notes_on_the_results": {"notes": ["Relaxed Li₂WO₃(TeO₃): space group P2_1/c, 40 atoms in the primitive cell, 12.26 Å³ per atom, 5.70 g/cm³", "Neighbours: Li1 has 5 O (4 at 1.92 to 2.08 and 1 at 2.70 Å) [1 more O at 3.02 Å]. Li2 has 5 O at 1.95 to 2.35 Å. W has 6 O (3 at 1.78 to 1.82 and 3 at 2.10 to 2.32 Å) [WO₆ octahedron, uneven bonds, angles 76 to 103°]. Te has 4 O (3 at 1.91 to 1.98 and 1 at 2.48 Å) [TeO₃ trigonal pyramid]. O1 has 1 W at 1.82 Å, 2 Li at 1.93 and 2.35 Å and 1 Te at 2.48 Å. O2 has 1 Te at 1.98 Å, 1 W at 2.10 Å and 1 Li at 2.14 Å. O3 has 1 Te at 1.91 Å, 2 Li at 2.09 and 2.70 Å and 1 W at 2.32 Å. O4 has 1 W at 1.78 Å and 2 Li at 1.95 and 1.98 Å. O5 has 1 W at 1.78 Å and 1 Li at 1.92 Å. O6 has 1 Te at 1.97 Å, 2 Li at 2.08 and 2.12 Å and 1 W at 2.13 Å. The shortest Li–Li distance is 2.90 Å and Li–W 3.15 Å.", "Formation energy: −2.087 eV per atom, from bcc Li (space group Im-3m), bcc W (space group Im-3m), trigonal Te (space group P3_121) and O₂ molecules.", "Magnetism: no moments survive from a start with parallel spins.", "Band gap (optB88-vdW): 3.45 eV, indirect, from Γ to a point near k = (0, 0, 0.33). The least direct gap is 3.49 eV, at Γ. Here k is in the reciprocal axes of the conventional cell."]}, "run_times": {"this_calculation": ["The learned potential PET-MAD, first guess at the structure, which DFT may not use (40 atoms): 13 s on 4 vCPUs (Intel Xeon).", "VASP, optB88-vdW single point, 2 runs (40 atoms): 5.8 min (48 k-points) and 23 min (12 k-points, spin-polarised, light settings) on 32 vCPUs.", "The learned potential PET-OMat, finite-difference Hessian to precondition DFT's relaxation (40 atoms): 13 s on 4 vCPUs (AMD EPYC).", "VASP, optB88-vdW relaxation (40 atoms, 12 k-points, 5 steps): 8.7 min on 32 vCPUs (Intel Xeon).", "VASP, optB88-vdW single point with band energies (40 atoms, 20 k-points, bands at 103 k-points): 16 min on 32 vCPUs (AMD EPYC).", "Together these used 29 vCPU-hours."]}}